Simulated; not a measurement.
{"formula": "Lu2NiMnO6", "space_group": "P2_1/c", "property": "refractive index and optical absorption", "method": {"name": "r²SCAN+U by independent particles, moved to HSE06's gap, without excitons, local fields, phonons or spin–orbit coupling", "program": "dft", "known_error": "We have no test on magnets, and in our tests on 54 other crystals with direct gaps over 1.2 eV, it missed the refractive index measured below the gap by 3% on average."}, "notes": ["In a magnet one shift for all transitions is crude, and those within an ion's own shell, which colour many such crystals, are missing.", "r²SCAN puts lutetium's filled 4f level too high, so it may form the valence top here or mix into it, where a real crystal's doesn't.", "The onsets share the error of HSE06's gap. In our tests on 44 magnetic insulators of 3d metals, HSE06 missed the measured gap, mostly an edge of absorption, by 0.7 eV on average, and was usually too wide.", "Coordinates of k are in the reciprocal axes of the conventional cell.", "The remaining notes are on the crystal's structure and ground state.", "In our tests on oxides, the gap in r²SCAN with a U missed measured ones by 0.5 eV on average, and was about as often too wide as too narrow.", "r²SCAN+U can choose the wrong magnetic order, or give one to a crystal that really has none."], "structure": {"cell": {"a": 5.146, "b": 5.508, "c": 8.991, "beta": 124.28}, "sites": [["Lu", "4e", 0.2266, 0.075, 0.7485], ["Ni", "2a", 0, 0, 0], ["Mn", "2d", 0.5, 0, 0.5], ["O", "4e", 0.1429, 0.1843, 0.4443], ["O", "4e", 0.26, 0.7053, 0.4381], ["O", "4e", 0.3763, 0.0422, 0.2585]], "relaxed_in": "r²SCAN+U (U = 2.4 eV on Ni and 1.7 eV on Mn)", "starting_structure": "a calculated one from the Open Quantum Materials Database"}, "values": {"refractive_index_at_long_wavelengths": 2.31, "electronic_permittivity": 5.32, "refractive_index_at_589_nm": 2.43, "refractive_index_at_589_nm_by_polarisation": {"at 16° from c": 2.4, "at 18° from a": 2.42, "along b": 2.46}, "birefringence_at_long_wavelengths": 0.05, "birefringence_at_589_nm": 0.062, "abbe_number": 13, "onset_of_direct_absorption_at_1_per_μm_eV": 3.39, "onset_above_band_gap_eV": 0.24, "onset_of_direct_absorption_at_10_per_μm_eV": 3.44, "direct_absorption_at_589_nm_per_μm": 0, "efficiency_of_an_ideal_solar_cell_0.5_μm_thick_by_direct_absorption_percent": 1.6}, "ground_state": {"method": "r²SCAN+U", "program": "dft", "energy_above_hull_meV_per_atom": 0, "magnetic_order": "ferromagnetic"}, "notes_on_the_results": {"notes": ["Every transition is moved up by 1.05 eV, which makes the least direct gap 3.39 eV, as in HSE06. The band gap in HSE06 is 3.15 eV, and without phonons nothing is absorbed between the two.", "The transition across r²SCAN+U's least direct gap, at the zone-boundary point k = (0.5, 0.5, −0.5), is forbidden or nearly so: its Kane energy 2|p|²/m is under 0.01 eV. The first transition at that point whose mean Kane energy is 1 eV or more lies 1.53 eV higher. But absorption is strong just above that gap, so the transition across the least direct gap doesn't describe the edge.", "The polarisations' onsets lie close together: their spread, from where one reaches 1 per μm to where all do, is 0.02 eV.", "Up to 10 eV, the mean ε₂, smoothed, has peaks of 5.6 at 3.7 eV and 4.2 at 5.0 eV.", "Sunlight (AM1.5G) offers 1.2 mA/cm² above the band gap of 3.15 eV, of which a film 500 nm thick on a mirror, with no reflection at its front, absorbs 0.6 by direct transitions. With only the radiative loss of a perfect absorber with that gap, a film's efficiency would be 1.6%."]}, "run_times": {"this_property": ["HSE06 single point with band energies (20 atoms, 36 k-points, bands at 7 k-points, spin-polarised): 75 s on 16 vCPUs (AMD EPYC).", "r²SCAN+U single point with independent-particle optics, 2 runs (20 atoms, 200 k-points, spin-polarised): 77 s (1 k-point for the optics, 67 empty bands) and 26 min (91 empty bands) on 16 vCPUs (AMD EPYC).", "Together these used 7.6 vCPU-hours."]}}